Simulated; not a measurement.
{"material": "amorphous SiO₂/largely crystalline HfO₂ with an oxide layer of 50% Ce and 50% Ti", "family": "dipole layers between amorphous silica and largely crystalline hafnia", "design": {"dopant": "Ti", "codopant": "Ce", "share": 50}, "added_cations_1e14_per_cm2": {"Ce": 3.63, "Ti": 3.63}, "method": "Learned potentials made this structure. NEP89 quenched the two films, and PET-MAD relaxed them, and then, with every mass set to 25 u, melted the middle of the stack at 5000 K, held it at 3200 K for 4.5 ps, cooled it to 1400 K in 9 ps and then to 100 K, and relaxed it. r²SCAN at 500 eV (PAW, Γ point, dipole correction) then relaxed it for up to 12 steps, towards 0.12 eV/Å. Atoms tagged 0 stayed where the potentials put them, and those tagged 2 moved as one body. The undoped stacks' and crystalline oxides' values were calculated beforehand in the DFT code, with the same PAW files. A threshold shift is the vacuum step of a blank, which is the same stack with a layer of HfO₂, less this stack's.", "check_against_measurements": "This method missed its check: for six elements, differences between mean shifts were 0.32 V off, where 0.25 was allowed and predicting no change gives 0.44. That supports a large change's direction, and not its size. The other quantities are unchecked. No measured shift was compared for Ce. Measured with Ti alone, in other stacks: about +0.25 V for 1 nm of its oxide (Maeng et al., Applied Physics Letters 96, 082905, 2010).", "limits": "There is no silicon channel, gate metal or fixed charge, and the layer was put at the interface by hand. The potentials have no explicit long-range electrostatics. PET-MAD's energies favour large dipoles more than r²SCAN's do, so it probably exaggerates differences between layers. The slab's free faces can set its gap. The melt's height is fixed by an assumed volume for each oxide, which the added thickness mostly repeats.", "note": "This is one small glass. Its step scatters from glass to glass by 0.6 to 1.2 V, depending on the layer, so only the mean of many is a prediction. A state's shares are as the DFT code divides it among the atoms, and another division would give other shares.", "zero_of_the_shifts": "The blank only adds HfO₂ to HfO₂, which should shift nothing, yet its vacuum step lies 0.26 ± 0.05 V from that of the stack with no layer, for an unknown cause. So the zero of these shifts is unsure by about that much, and those from the blank were mostly more negative than the measured ones.", "threshold_shift_of_all_cells_V": {"mean": -0.348, "standard_error": 0.055, "cells": 124, "mean_from_the_stack_with_no_layer": -0.085}, "r2SCAN": {"vacuum_step_hafnia_less_silica_eV": -0.881, "slab_gap_eV": 1.464, "highest_filled_state_shares": {"O": 0.94, "Si": 0.0, "Hf": 0.04, "Ti": 0.0, "Ce": 0.01}, "lowest_empty_state_shares": {"O": 0.04, "Si": 0.0, "Hf": 0.0, "Ti": 0.0, "Ce": 0.96}, "threshold_shift_V": -0.126, "largest_force_left_eV_per_angstrom": 0.071, "dopants": {"Ce": {"effective_coordination_number": 4.58, "oxygen_bond_angstrom": 2.211, "share_of_its_oxygens_on_Si": 0.1, "share_of_its_oxygens_on_Hf": 0.71}, "Ti": {"effective_coordination_number": 4.17, "oxygen_bond_angstrom": 1.867, "share_of_its_oxygens_on_Si": 0.06, "share_of_its_oxygens_on_Hf": 0.75}}, "Si_O_Si_bridges": 45, "oxygens_on_one_Si": 6, "O_O_bonds": 0}, "structure_from_the_learned_potentials": {"cell_angstrom": [10.5, 10.5, 29.0], "elements": "O Si O Si O O O O O O Si O Si O O O O Si O Si O O O Si O O Si O O O O Si Si Si O O Si O Si O O O O O O O Si Si Si O Si O Si Si O Si O O O O Si O Si Si O O O O O O Si O O Hf O O Hf Hf Hf Hf O Hf O O Hf O Hf Hf Hf Hf O Hf O O O Hf O O Hf Hf O O O O O O O O O O O Hf Hf O O O O O Hf O Hf Hf O Hf Hf O O O Hf O O O O O O O Hf O O O O O O O O Ti O O Ti O O O O O O Ce O O Ce O Ce O O Ti Ti Ce O O", "tags": "011100111010010010100100011001100000111000110001110100000111101111111011211212222112122221111221122112222122121211212221211211122221121111121211111111111111111111111111", "positions_angstrom": [[3.092, 1.121, 7.479], [1.483, 7.303, 11.336], [5.342, 5.756, 9.73], [7.738, 9.023, 11.011], [2.183, 6.984, 5.688], [3.866, 6.94, 7.728], [1.747, 2.409, 9.258], [1.345, 6.34, 12.665], [5.141, 1.551, 12.64], [9.058, 6.115, 8.397], [3.602, 1.591, 12.146], [5.565, 9.463, 7.321], [1.804, 0.98, 8.444], [0.382, 6.714, 10.352], [3.583, 2.873, 5.665], [0.832, 9.074, 6.326], [10.441, 4.359, 9.114], [8.568, 6.41, 6.887], [1.846, 10.175, 9.423], [7.041, 9.083, 7.882], [3.903, 4.361, 7.962], [0.001, 7.274, 19.09], [1.005, 6.893, 8.0], [4.42, 4.039, 6.448], [9.868, 6.897, 5.997], [6.588, 9.165, 12.14], [9.051, 1.251, 11.379], [9.535, 0.22, 5.318], [8.294, 2.97, 7.948], [2.244, 8.216, 15.88], [2.84, 7.923, 10.592], [8.001, 0.454, 5.851], [0.483, 0.132, 6.053], [3.167, 1.306, 5.874], [6.786, 10.088, 5.113], [8.024, 4.979, 6.264], [6.37, 2.58, 12.412], [6.927, 5.959, 11.941], [8.412, 6.451, 12.434], [7.524, 7.674, 7.129], [7.779, 2.079, 5.672], [0.487, 0.898, 7.5], [7.114, 8.848, 9.483], [9.478, 5.267, 12.103], [7.997, 10.326, 7.38], [5.934, 3.531, 6.654], [3.774, 6.914, 6.084], [8.974, 3.567, 9.3], [2.257, 3.573, 10.3], [10.129, 8.219, 16.359], [7.532, 3.424, 6.596], [7.648, 1.714, 12.017], [3.947, 5.738, 8.835], [5.308, 9.598, 5.724], [4.627, 8.132, 5.372], [0.841, 7.464, 6.476], [4.285, 0.281, 5.306], [9.35, 2.278, 10.166], [8.792, 10.248, 10.852], [1.153, 8.892, 11.846], [2.357, 9.524, 10.811], [4.343, 5.45, 5.62], [0.05, 5.988, 8.966], [6.469, 5.012, 10.688], [7.814, 4.521, 9.927], [1.182, 3.941, 11.463], [3.458, 2.758, 11.025], [2.716, 5.152, 9.846], [8.676, 7.761, 11.498], [1.712, 0.873, 5.242], [0.468, 4.85, 12.589], [2.602, 1.935, 13.334], [3.651, 3.164, 21.88], [1.15, 8.535, 17.868], [7.619, 9.974, 18.038], [8.851, 8.41, 23.835], [3.623, 10.132, 19.655], [10.148, 3.159, 23.463], [2.237, 8.412, 22.362], [4.9, 3.16, 23.464], [6.372, 10.16, 22.072], [0.759, 1.833, 14.034], [2.387, 6.815, 18.006], [8.9, 6.659, 21.877], [8.771, 10.104, 19.686], [8.851, 1.412, 23.834], [10.148, 6.659, 23.462], [10.149, 10.159, 23.464], [7.485, 1.41, 22.359], [10.122, 3.565, 16.297], [5.003, 6.755, 17.421], [8.395, 3.233, 19.507], [3.08, 5.195, 15.773], [8.9, 10.158, 21.877], [3.602, 8.412, 23.838], [8.691, 6.659, 16.08], [4.71, 7.121, 14.615], [3.602, 4.916, 23.839], [2.236, 4.913, 22.363], [0.978, 5.441, 18.619], [8.669, 6.807, 14.012], [0.792, 4.91, 23.885], [3.602, 1.413, 23.837], [8.851, 4.911, 23.836], [1.123, 6.662, 22.074], [6.905, 1.324, 16.007], [8.902, 3.16, 21.876], [6.045, 8.409, 23.883], [2.002, 3.784, 18.074], [6.373, 3.159, 22.074], [3.838, 9.77, 14.154], [4.899, 10.159, 23.464], [3.282, 3.334, 19.752], [7.797, 6.875, 17.927], [6.044, 1.409, 23.886], [9.852, 4.785, 19.568], [1.122, 3.16, 22.076], [1.123, 10.162, 22.075], [7.486, 4.91, 22.359], [6.902, 2.862, 18.231], [2.235, 1.411, 22.363], [8.7, 6.521, 19.74], [2.474, 8.491, 20.171], [7.485, 8.41, 22.36], [6.247, 8.42, 17.666], [2.68, 1.403, 20.22], [8.017, 1.373, 20.236], [3.651, 10.161, 21.879], [4.899, 6.659, 23.463], [6.372, 6.659, 22.072], [3.651, 6.663, 21.879], [7.495, 4.951, 20.249], [2.633, 9.931, 17.861], [0.793, 8.41, 23.887], [9.566, 2.692, 17.939], [10.298, 10.022, 18.45], [3.234, 3.304, 16.43], [4.726, 4.75, 19.835], [2.194, 5.03, 20.269], [0.793, 1.409, 23.887], [5.111, 8.564, 19.41], [6.044, 4.909, 23.885], [9.428, 1.973, 15.201], [1.41, 2.689, 15.836], [10.3, 1.295, 12.386], [6.975, 3.192, 15.497], [8.238, 4.571, 15.907], [6.798, 3.38, 13.733], [3.289, 10.167, 15.864], [4.235, 2.811, 18.131], [5.237, 0.543, 18.798], [4.92, 9.279, 16.402], [7.354, 8.353, 15.839], [10.414, 5.55, 16.807], [7.9, 8.376, 20.241], [5.723, 8.867, 14.142], [3.291, 0.1, 11.511], [1.344, 0.064, 15.052], [8.827, 0.024, 16.211], [9.381, 9.768, 14.298], [4.08, 6.644, 19.627], [3.898, 1.323, 16.126], [5.876, 3.649, 11.305], [5.67, 1.737, 17.558], [3.677, 6.82, 16.105], [0.604, 8.684, 14.327], [5.344, 3.508, 16.005], [0.374, 3.997, 13.938]]}, "structure_after_r2SCAN": {"cell_angstrom": [10.5, 10.5, 29.0], "elements": "O Si O Si O O O O O O Si O Si O O O O Si O Si O O O Si O O Si O O O O Si Si Si O O Si O Si O O O O O O O Si Si Si O Si O Si Si O Si O O O O Si O Si Si O O O O O O Si O O Hf O O Hf Hf Hf Hf O Hf O O Hf O Hf Hf Hf Hf O Hf O O O Hf O O Hf Hf O O O O O O O O O O O Hf Hf O O O O O Hf O Hf Hf O Hf Hf O O O Hf O O O O O O O Hf O O O O O O O O Ti O O Ti O O O O O O Ce O O Ce O Ce O O Ti Ti Ce O O", "tags": "011100111010010010100100011001100000111000110001110100000111101111111011211212222112122221111221122112222122121211212221211211122221121111121211111111111111111111111111", "positions_angstrom": [[3.092, 1.121, 7.479], [1.394, 7.418, 11.372], [5.315, 5.789, 9.728], [7.618, 9.094, 10.992], [2.183, 6.984, 5.688], [3.866, 6.94, 7.728], [1.732, 2.409, 9.279], [1.249, 6.439, 12.673], [5.027, 1.658, 12.723], [9.058, 6.115, 8.397], [3.485, 1.721, 12.222], [5.565, 9.463, 7.321], [1.804, 0.98, 8.444], [0.358, 6.793, 10.34], [3.583, 2.873, 5.665], [0.832, 9.074, 6.326], [10.424, 4.38, 9.139], [8.568, 6.41, 6.887], [1.823, 10.182, 9.422], [7.041, 9.083, 7.882], [3.903, 4.361, 7.962], [-0.441, 7.557, 19.03], [1.005, 6.893, 8.0], [4.42, 4.039, 6.448], [9.868, 6.897, 5.997], [6.439, 9.239, 12.082], [8.917, 1.306, 11.409], [9.535, 0.22, 5.318], [8.294, 2.97, 7.948], [1.936, 8.491, 15.746], [2.797, 8.035, 10.731], [8.001, 0.454, 5.851], [0.483, 0.132, 6.053], [3.167, 1.306, 5.874], [6.786, 10.088, 5.113], [8.024, 4.979, 6.264], [6.284, 2.664, 12.464], [6.854, 6.019, 11.916], [8.316, 6.556, 12.399], [7.524, 7.674, 7.129], [7.779, 2.079, 5.672], [0.487, 0.898, 7.5], [7.046, 8.844, 9.47], [9.394, 5.395, 12.047], [7.997, 10.326, 7.38], [5.934, 3.531, 6.654], [3.774, 6.914, 6.084], [8.931, 3.616, 9.303], [2.193, 3.624, 10.3], [9.79, 8.477, 16.326], [7.532, 3.424, 6.596], [7.55, 1.744, 12.132], [3.947, 5.738, 8.835], [5.308, 9.598, 5.724], [4.627, 8.132, 5.372], [0.841, 7.464, 6.476], [4.285, 0.281, 5.306], [9.244, 2.365, 10.24], [8.634, 10.342, 10.808], [0.999, 9.002, 11.833], [2.264, 9.624, 10.87], [4.343, 5.45, 5.62], [0.047, 6.012, 8.976], [6.432, 5.04, 10.678], [7.763, 4.583, 9.884], [1.108, 4.026, 11.458], [3.394, 2.871, 11.083], [2.679, 5.181, 9.811], [8.593, 7.871, 11.486], [1.712, 0.873, 5.242], [0.377, 4.974, 12.543], [2.459, 2.113, 13.384], [3.114, 3.488, 21.749], [0.755, 8.874, 17.918], [7.143, 10.282, 17.898], [8.315, 8.735, 23.704], [3.164, 10.468, 19.555], [9.612, 3.484, 23.332], [1.7, 8.736, 22.231], [4.364, 3.484, 23.333], [5.835, 10.484, 21.942], [0.572, 2.037, 13.988], [1.949, 7.126, 17.898], [8.364, 6.983, 21.746], [8.245, 10.43, 19.574], [8.314, 1.737, 23.704], [9.611, 6.983, 23.332], [9.613, 10.483, 23.333], [6.949, 1.734, 22.228], [9.824, 3.764, 16.255], [4.586, 7.02, 17.333], [7.887, 3.545, 19.332], [2.659, 5.47, 15.646], [8.364, 10.483, 21.746], [3.066, 8.737, 23.707], [8.374, 6.875, 16.021], [4.352, 7.404, 14.528], [3.065, 5.241, 23.708], [1.699, 5.237, 22.232], [0.539, 5.758, 18.51], [8.564, 6.966, 13.963], [0.256, 5.234, 23.754], [3.065, 1.737, 23.706], [8.315, 5.236, 23.704], [0.586, 6.986, 21.943], [6.552, 1.575, 15.919], [8.365, 3.484, 21.745], [5.508, 8.733, 23.752], [1.585, 4.122, 17.928], [5.837, 3.484, 21.943], [3.542, 10.05, 14.087], [4.363, 10.483, 23.333], [2.793, 3.632, 19.616], [7.4, 7.117, 17.82], [5.507, 1.734, 23.754], [9.356, 5.065, 19.36], [0.586, 3.484, 21.944], [0.586, 10.486, 21.944], [6.95, 5.234, 22.228], [6.494, 3.207, 17.933], [1.698, 1.736, 22.232], [8.25, 6.814, 19.648], [1.896, 8.874, 19.98], [6.949, 8.735, 22.229], [5.882, 8.63, 17.578], [2.172, 1.718, 20.081], [7.482, 1.707, 20.088], [3.114, 10.485, 21.748], [4.362, 6.983, 23.332], [5.835, 6.984, 21.941], [3.115, 6.987, 21.748], [7.008, 5.264, 20.11], [2.231, 10.268, 17.744], [0.257, 8.734, 23.756], [9.148, 2.885, 17.844], [9.817, 10.324, 18.392], [2.886, 3.589, 16.312], [4.225, 5.053, 19.746], [1.695, 5.321, 20.151], [0.257, 1.734, 23.756], [4.623, 8.889, 19.25], [5.507, 5.233, 23.754], [9.187, 2.167, 15.124], [1.102, 2.829, 15.836], [10.192, 1.29, 12.382], [6.604, 3.473, 15.543], [7.922, 4.815, 15.879], [6.683, 3.535, 13.741], [2.979, 10.417, 15.791], [3.846, 3.145, 18.023], [4.822, 0.946, 18.856], [4.586, 9.577, 16.348], [6.969, 8.536, 15.724], [10.094, 5.788, 16.655], [7.379, 8.684, 20.084], [5.428, 9.121, 14.053], [3.145, 0.248, 11.557], [1.01, 0.266, 15.001], [8.462, 0.344, 16.136], [8.988, 9.952, 14.265], [3.624, 6.95, 19.514], [3.645, 1.58, 16.109], [5.854, 3.665, 11.273], [5.208, 1.956, 17.472], [3.284, 7.08, 15.989], [0.238, 8.894, 14.287], [4.927, 3.841, 15.794], [0.21, 4.145, 13.897]]}, "run_times": ["melt and quench of 2 cells with the learned potential PET-MAD, 64 runs (168 atoms): 2,435 to 5,540 s each on 4 vCPUs (AMD EPYC, Intel Xeon).", "r²SCAN relaxation, 128 runs (168 atoms): 388 to 6,854 s each on 16 vCPUs (AMD EPYC, Intel Xeon).", "HSE06 single point, 3 runs (168 atoms): 588 to 840 s each on 16 vCPUs (AMD EPYC)."]}